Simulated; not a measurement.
{"formula": "Ge4Se9", "space_group": "Pca2_1", "property": "point defect", "of": {"defect": "I on Se's site", "site": ["Se", "4a", 0.149, 0.2954, 0.0922]}, "method": {"name": "r²SCAN+rVV10 supercell at one k-point, searched from several starting structures in PBEsol, corrected for its size, and set against HSE06's band edges, with the energies of the states that are stable or nearly so from a larger supercell of 208 atoms", "program": "VASP 6.6.1, with our DFT code for the band edges and the permittivity, and pydefect 0.10.1 for the correction", "known_error": "Twenty donors' levels were 0.15 eV from measured ones on average, but the seven deeper than 0.1 eV were 0.4 off and the worst 1.4; formation energies were 0.5 eV off for Schottky and Frenkel pairs, nearly all in halides, and a like calculation of neutral oxygen vacancies was 0.8 eV off; those tests had no larger supercell."}, "notes": ["I₂ is taken as no richer than at 1000 K and 1 bar, and all else is at 0 K.", "The remaining notes are on the crystal's structure and ground state.", "The gap in r²SCAN+rVV10 is typically 20 to 30% too narrow, by our tests."], "caution": "Some of these results are doubtful; see the notes after them.", "values": {"host_band_gap_eV": 2.27, "stable_charges": [1, 0, -1], "transition_levels": [{"charges": "+1/0", "above_valence_band_eV": 1.18, "below_conduction_band_eV": 1.1}, {"charges": "0/-1", "above_valence_band_eV": 1.32, "below_conduction_band_eV": 0.95}], "formation_energy_with_fermi_level_at_valence_band_top_eV": {"+1": 0.93, "0": 2.11, "-1": 3.43}, "formation_energy_with_fermi_level_in_mid_gap_eV": 2.07, "growth_for_these_energies": {"favours_the_defect": "most", "chemical_potentials_from_elements_at_0_K_eV": {"I": -1.06, "Se": 0.0}, "in_equilibrium_with": ["the phases into which the crystal would decompose, in its place", "I₂ gas at 1000 K and 1 bar", "solid GeSe₂ from the Materials Project"]}, "unpaired_electrons": {"+1": 0, "0": 1, "-1": 0}, "capture_of_a_carrier": {"charge_before": 0, "captures": "hole", "zero_phonon_line_eV": 1.18, "relaxation_energy_eV": 0.61, "mean_phonon_energy_meV": 14, "huang_rhys_factor": 43.0, "classical_barrier_to_nonradiative_capture_eV": 0.13, "emission_peak_if_radiative_eV": 0.57, "emission_width_at_300_K_eV": 0.42}}, "structure": {"cell": {"a": 17.842, "b": 7.03, "c": 12.094}, "sites": [["Ge", "4a", 0.0418, 0.1752, 0], ["Ge", "4a", 0.145, 0.6793, 0.498], ["Ge", "4a", 0.1691, 0.8101, 0.9217], ["Ge", "4a", 0.2261, 0.308, 0.934], ["Se", "4a", 0.0082, 0.329, 0.8312], ["Se", "4a", 0.0436, 0.8386, 0.9793], ["Se", "4a", 0.0525, 0.7569, 0.6317], ["Se", "4a", 0.1093, 0.8286, 0.3295], ["Se", "4a", 0.149, 0.2954, 0.0922], ["Se", "4a", 0.1466, 0.341, 0.4809], ["Se", "4a", 0.1774, 0.5366, 0.8083], ["Se", "4a", 0.2157, 0.0538, 0.8058], ["Se", "4a", 0.2432, 0.7878, 0.0811]], "relaxed_in": "r²SCAN+rVV10", "starting_structure": "a measured one from the Crystallography Open Database"}, "ground_state": {"method": "r²SCAN+rVV10", "program": "our DFT code", "energy_above_hull_meV_per_atom": 6, "magnetic_order": "none"}, "notes_on_the_results": {"notes": ["Charges from +1 to −1 were calculated, in a supercell of 104 atoms whose images lie 14.0 Å apart. There, at one mean-value k-point, away from Γ, VASP relaxed 30 defect structures with PBEsol, and then, with r²SCAN+rVV10, the best at each charge that the defect held. A relaxation stops, often at its first step in the second functional, once it is predicted to gain under 4 meV more in the first or 8 meV in the second, and that gain is counted. One that runs out of steps may have up to 50 meV left. The size correction (after Kumagai and Oba) uses a static permittivity taken as 5.4 to 10.0 by axis. In our DFT code's perturbation theory with r²SCAN a polar vibration is too near zero in frequency to fix the permittivity, and that vibration is taken as real and very soft. Each of three sites of Se had its own search through the charges. The numbers here are for the site Se5, on which the defect costs least in r²SCAN+rVV10, to within 0.05 eV, at a charge of −1. Of the nine sites that Se has, only three were calculated.", "Aligned by the mean electrostatic potential, HSE06's valence-band top lies 0.30 eV below r²SCAN+rVV10's, and its conduction-band bottom 0.29 eV above r²SCAN+rVV10's, whose gap is 1.69 eV with the supercell's settings. Unless it is said below, a deep level stays put while those edges move, so its depth changes by that edge's shift.", "With r²SCAN+rVV10, VASP also relaxed the states that are stable or nearly so in a larger supercell, of 208 atoms whose images lie 18.5 Å apart, and corrected them likewise. That changed their energies by 0.00 eV at +1, −0.04 eV at 0 and −0.08 eV at −1. The results include those changes, while the structures, the relaxation that follows a capture and any other state's energy are the first cell's. Counting from the valence-band top, the first cell alone gave (+1/0) at 1.21 eV; (0/−1) at 1.36 eV.", "At a charge of +1, it has 2 Ge at 2.71 Å, where Se had 2 Ge at 2.36 Å. At a charge of 0, with one unpaired electron and 67% of the atoms' spin on one Ge, one Se and one I, it has 2 Ge at 2.62 to 3.07 Å, where Se had 2 Ge at 2.36 Å, and lies 0.7 Å off the site. At a charge of −1, it has 1 Ge at 2.56 Å, where Se had 2 Ge at 2.36 Å (of which 1 Ge is now 3.47 Å away), and lies 1.3 Å off the site.", "These energies put the crystal 6 meV per atom above its competing phases of other formulas, which is within the functional's error, so it is taken as level with them, which narrows the chemical potentials' range or fixes them.", "At a charge of 0 the defect can capture a hole from the valence-band top, which frees 1.18 eV. The atoms then move, by 8.1 amu^½ Å in mass-weighted distance, and give 0.61 eV to phonons, so the emission peaks at 0.57 eV. Of that relaxation, 0.04 eV is the correction for the cell's size, mostly for the ions' polarisation beyond it. The motion and its forces are only those within the cell. By the forces that set off that motion, the phonons' mean energy is 14 meV, and so the Huang–Rhys factor is 43. That makes the band 0.22 eV wide at half its height in the cold, and 0.42 eV at 300 K. The two states' parabolas cross 0.13 eV up, which is the classical barrier to capture without light. Any error in HSE06's gap passes into these energies. Stiff modes rule the phonons' mean energy, so the Huang–Rhys factor is a lower bound. The hole is taken from its band's edge, though by this method it first traps itself in this crystal, by 0.16 eV, which would lower the zero-phonon line by as much. In our tests in GaN, this method's emission peaks were 0.15 to 0.9 eV too low.", "The levels on the other sites are only for information, and are from r²SCAN+rVV10's energies in the first supercell, counted from HSE06's valence-band top. On Se6 it costs 0.17 eV less in mid-gap, and has (+1/0) at 1.39 eV; (0/−1) at 1.44 eV. On Se7 it costs 0.05 eV more in mid-gap, and has (+1/0) at 1.39 eV; (0/−1) at 1.45 eV.", "The charge 0 is stable by only 0.07 eV, which is within this method's error, so it may not be stable at all. Only the nearest neighbours are listed, so longer bonds may be left out. An element's sites are numbered in the order in which the structure lists them."]}, "run_times": {"this_property": ["Our DFT code, r²SCAN single point (52 atoms, 8 k-points): 72 s on 4 vCPUs (AMD EPYC).", "Our DFT code, r²SCAN single point (52 atoms, 36 k-points): 72 s on 16 vCPUs (AMD EPYC).", "Our DFT code, r²SCAN single point with band energies, 3 runs (52 atoms): from 37 s (8 k-points, bands at 4 k-points) to 88 s (8 k-points, bands at 27 k-points) on 16 vCPUs (AMD EPYC), summing to 2.9 min.", "Our DFT code, HSE06 single point (52 atoms, 4 k-points): 8.1 min on 32 vCPUs (AMD EPYC).", "Our DFT code, r²SCAN DFPT Γ-point phonons, permittivity and Born charges with their ground state (52 atoms, 12 k-points, further k-points of its own for the field's response): 16 min on 16 vCPUs (AMD EPYC).", "pydefect, finite-size charge corrections, 31 runs: 2 to 4 s each on 4 vCPUs, summing to 77 s.", "Its runs, timed or not, include those on the perfect crystal, and any on an element, but not those behind its hull of competing phases."]}}